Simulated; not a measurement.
{"formula": "SrCaCu2Ge2", "space_group": "P-3m1", "property": "Bader charges", "method": {"name": "r²SCAN, with Bader's analysis of the density", "program": "our DFT code", "known_error": "In our tests on over 100 crystals, our DFT code's and VASP's mean charges of an element differed by 0.01 e in the median, and by about 0.3 e at most, in perchlorates, where our DFT code's match a calculation with all the electrons."}, "notes": ["A Bader charge is not an oxidation state: in a salt it's usually smaller, and in an alloy it also counts how the atoms share the space.", "Our own script averages the atoms' charges, and gives any maximum of the density on a bond between two like atoms of a non-metal or metalloid to those atoms.", "Electrons between the atoms, as in an electride, count as an atom's unless the density has a maximum there."], "caution": "The crystal's structure or ground state is in some doubt; see the notes after the results.", "values": {"mean_charges_e": {"Sr": 1.39, "Ca": 1.43, "Cu": -0.44, "Ge": -0.96}, "mean_basin_volumes_Å3": {"Sr": 19.8, "Ca": 14.2, "Cu": 20.2, "Ge": 28.6}}, "structure": {"cell": {"a": 4.152, "c": 8.82}, "sites": [["Sr", "1a", 0, 0, 0], ["Ca", "1b", 0, 0, 0.5], ["Cu", "2d", "1/3", "2/3", 0.265], ["Ge", "2d", "1/3", "2/3", 0.739]], "relaxed_in": "r²SCAN", "starting_structure": "a calculated one from the Alexandria database"}, "ground_state": {"method": "r²SCAN", "program": "our DFT code", "energy_above_hull_meV_per_atom": 27, "magnetic_order": "ferromagnetic", "kind_of_order_is_decided_in_this_method": false}, "notes_on_the_results": {"notes": ["The remaining notes are on the crystal's structure and ground state.", "The magnetic order is undecided, since the lowest states are too close to rank with confidence. DFT often gives a metal weak moments that the real one lacks, so this one's may not be real."]}, "run_times": {"this_property": ["Our DFT code, r²SCAN single point with Bader charges (6 atoms, 882 k-points, spin-polarised): 62 s on 4 vCPUs (AMD EPYC)."]}}